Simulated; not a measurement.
{"formula": "Sc2Ru3Zn", "space_group": "R-3m", "property": "magnetic ground state among collinear orders", "method": {"name": "r²SCAN", "program": "dft", "known_error": "On metals with no moment on V to Ni or in an f shell in our tests, it told rightly whether a magnet has a net moment or is an antiferromagnet in 4 of 7, gave moments to 7 of 18 that have no magnetic order, and made weak magnets' moments several times too large. Its competing phases and elements may have used any of our builds. Put on one zero, their energies agreed within 0.13 meV per atom in nine of ten, but about one magnetic run in fifty ended in another state."}, "notes": ["The moments are spins alone, and a site's is that within a sphere whose radius is about 0.4 of its atom's shortest bond.", "The polarisation is averaged over about 0.1 eV.", "r²SCAN can give a metal moments that are too large, or that the real one lacks, and can choose the wrong order."], "caution": "Some of these results are doubtful; see the notes after them.", "structure": {"cell": {"a": 5.201, "c": 12.475}, "sites": [["Sc", "6c", 0, 0, 0.3771], ["Ru", "9d", 0.5, 0, 0.5], ["Zn", "3a", 0, 0, 0]], "relaxed_in": "r²SCAN", "starting_structure": "a calculated one from the Alexandria database"}, "values": {"magnetic_order": "ferromagnetic", "kind_of_order_is_decided_in_this_method": true, "net_moment_μB_per_formula_unit": 1.59, "magnetisation_T": 0.19, "site_moments_μB": {"Sc": -0.2, "Ru": 0.74}, "spin_polarisation_at_fermi_level_percent": 13, "list_of_orders": [{"order": "parallel spins", "energy_meV_per_magnetic_atom": 0}, {"order": "spins opposed in none of the Ru–Ru pairs at 2.60 Å, all at 4.42 Å, none at 4.50 Å and all at 5.13 Å", "energy_meV_per_magnetic_atom": 6.5}, {"order": "spins opposed in 1/3 of the Ru–Ru pairs at 2.60 Å, 1/6 at 4.42 Å, 2/3 at 4.50 Å and half at 5.13 Å (0.2 to 0.5 μB on Ru)", "energy_meV_per_magnetic_atom": 39}, {"order": "spins opposed in none of the Ru–Ru pairs at 2.60 Å, none at 4.42 Å, all at 4.50 Å and 1/3 at 5.13 Å (0.5 μB on only 2/3 of the Ru)", "energy_meV_per_magnetic_atom": 39}]}, "ground_state": {"method": "r²SCAN", "program": "dft", "energy_above_hull_meV_per_atom": 60}, "notes_on_the_results": {"notes": ["By their coarse meshes of k-points, the list's energies can be several meV off.", "This is the lowest state found from ten collinear starts. The list's distances and energies, per Ru, are from rougher runs with fewer k-points, on the structure relaxed from parallel spins. With the two compared states relaxed and with the full k-points, the best other state lies 7.5 meV per Ru higher. The list leaves out further states, from +41 up.", "The ground state leaves out spin–orbit coupling, which is strong on Ru, and can change or remove the moments, and with them the order and any gap."]}}